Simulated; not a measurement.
{"formula": "Ba2AgCuSe2F2", "space_group": "P-4m2", "property": "large polarons", "method": {"name": "r²SCAN, by Fröhlich's model and Feynman's solution of it, from the band masses, the Born charges and the vibrations at Γ", "program": "dft", "known_error": "In our tests on six simple semiconductors and halides, the electrons' coupling lay within 20% of the value that follows from measurements in five (listed by Devreese, arXiv:cond-mat/0004497) and was half of it in CuCl (whose measured phonon we took from memory), and holes, edges of d or f bands and compounds of Pb, Bi or Po weren't tested."}, "notes": ["Spin–orbit coupling is left out. Where an edge is made of the levels of Se, other than s levels, it can change that carrier's mass severalfold, and the other values change with the mass.", "Masses are in electron masses, at the polar phonons' energy from each band edge, and α is the Fröhlich coupling. The model leaves out short-range forces, which can trap a carrier whatever its α.", "The remaining notes are on the crystal's structure and ground state.", "r²SCAN puts Cu's and Ag's filled d levels too high, so such a compound's gap is typically 0.6 to 1.1 eV too narrow, and can close."], "caution": "Some of these results are doubtful; see the notes after them.", "structure": {"cell": {"a": 4.302, "c": 9.312}, "sites": [["Ag", "1a", 0, 0, 0], ["Ba", "2g", 0, 0.5, 0.3354], ["Cu", "1b", 0.5, 0.5, 0], ["Se", "2g", 0, 0.5, 0.8316], ["F", "1c", 0.5, 0.5, 0.5], ["F", "1d", 0, 0, 0.5]], "relaxed_in": "r²SCAN", "starting_structure": "a calculated one from the Open Quantum Materials Database"}, "values": {"electron_frohlich_coupling": null, "electron_polaron_binding_meV": null, "electron_polaron_mass_m_e": null, "hole_frohlich_coupling": null, "hole_polaron_binding_meV": null, "hole_polaron_mass_m_e": null, "mean_longitudinal_polar_phonon_meV": null}, "ground_state": {"method": "r²SCAN", "program": "dft", "energy_above_hull_meV_per_atom": 27, "magnetic_order": "none"}, "notes_on_the_results": {"notes": ["A polar vibration is so soft that the coupling depends on small errors in the forces. The lowest polar one lies at 8i cm⁻¹, and its kinetic energy is 44% Cu, 25% Se, 18% Ag and 12% Ba. Adding (2.5 meV)² to the square of each vibration's energy changes the coupling by more than our limit of 8%.", "ε∞ is 5.23 and ε₀ is too large to be sure of, and 1/ε∞ − 1/ε₀, as a mean over directions, is 0.200. The longitudinal polar modes that screen most lie between 3 and 39 meV. One mean stands for them only roughly. Of all this, only ε∞ counts as a value.", "Electrons, at Γ: the conductivity mass is 0.32, and α uses ⟨√m⟩² = 0.33. Summed over the polar modes, α is 4.71, and with a mean phonon of 11 meV the length √(ħ/2mω) is 32.6 Å. The polaron is bound by 55.3 meV, and its mass is 1.1. None of these numbers for the electrons counts as a value, since they rest on that soft vibration.", "Holes, at Γ: the conductivity mass is 1.2, and α uses ⟨√m⟩² = 1.4, over 2 bands. Summed over the polar modes, α is 10.17, and with a mean phonon of 11 meV the length √(ħ/2mω) is 15.7 Å. The polaron is bound by 151 meV, and its mass is 770. With the band's anisotropy, the coupling is taken to add to the polaron's mass as α = 14.39 would in a round band. The bands' mixing, which is left out, would make the polaron heavier. By direction and band, the masses run from about 0.34 to 50 or more, so one mass stands for them only roughly. The polaron's binding and mass are unsure, since so strongly coupled a carrier may well trap itself and hop, which a large polaron's model doesn't describe. None of these numbers for the holes counts as a value, since they rest on that soft vibration.", "The lowest vibration at Γ, at 8i cm⁻¹, is too near zero to tell whether the crystal would distort."]}, "run_times": {"this_property": ["r²SCAN DFPT Γ-point phonons, permittivity and Born charges with their ground state (8 atoms, 100 k-points, further k-points of its own for the field's response): 39 s on 16 vCPUs (AMD EPYC).", "r²SCAN DFPT Γ-point phonons with their ground state (8 atoms, 384 k-points): 50 s on 16 vCPUs (AMD EPYC).", "r²SCAN single point with band energies (8 atoms, 64 k-points, bands at 49 k-points): 14 s on 4 vCPUs (AMD EPYC).", "Together these used 25 vCPU-minutes."]}}